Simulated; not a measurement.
{"formula": "Sc4Np4O11", "space_group": "Pm", "property": "refractive index and optical absorption", "method": {"name": "r²SCAN by independent particles, moved to HSE06's gap, without excitons, local fields, phonons or spin–orbit coupling", "program": "dft", "known_error": "We have no test on magnets, and in our tests on 54 other crystals with direct gaps over 1.2 eV, it missed the refractive index measured below the gap by 3% on average."}, "notes": ["In a magnet one shift for all transitions is crude, and those within an ion's own shell, which colour many such crystals, are missing. Its magnetic order, with its orbitals, has less symmetry than the given structure, and so adds to any difference between polarisations. Domains, or warmth, would average that part out. With Np, spin–orbit coupling could lower the edge by anything from almost nothing to about 1.2 eV, and no value from this spectrum is corrected for that. If p, d or f levels of Np form a band edge, spin–orbit coupling mixes them, which can brighten a weak or forbidden transition, though not one that parity forbids, and can shrink the spread between polarisations. r²SCAN misplaces the f levels of Np, so the transitions from or to them are unreliable.", "Spin–orbit coupling, which is left out, splits a partly filled f shell, and may change the gap and this spectrum markedly.", "The onsets share the error of HSE06's gap. We have no test on such magnets, and in our tests on four magnetic dioxides of actinides HSE06 missed the measured gap by 0.3 eV on average.", "The remaining notes are on the crystal's structure and ground state.", "A partly filled 5f shell has several states in r²SCAN, and a calculation can end in one that is up to 0.1 eV per atom above the lowest, with another gap and another ranking of the magnetic orders.", "The ground state's moments on neptunium are the spins alone, without the orbital moments that spin–orbit coupling brings. The real moments on neptunium, and their order, may be quite different, or they may vanish.", "r²SCAN puts the filled 5f levels of neptunium too high and the empty ones too low, so the real gap may be much wider than r²SCAN's, as it was by 1.5 to 2 eV in our tests of three dioxides.", "r²SCAN can choose the wrong magnetic order, or give one to a crystal that really has none."], "values": {"refractive_index_at_long_wavelengths": 2.64, "electronic_permittivity": 6.95, "refractive_index_at_589_nm": 2.72, "refractive_index_at_589_nm_by_polarisation": {"at 21° from c": 2.58, "at 23° from a": 2.58, "nearly perpendicular to the ac plane": 2.99}, "birefringence_at_long_wavelengths": 0.237, "birefringence_at_589_nm": 0.41, "abbe_number": null, "onset_of_direct_absorption_at_1_per_μm_eV": 1.21, "onset_above_band_gap_eV": 0.0, "onset_of_direct_absorption_at_10_per_μm_eV": 1.68, "direct_absorption_at_589_nm_per_μm": 14, "efficiency_of_an_ideal_solar_cell_0.5_μm_thick_by_direct_absorption_percent": 33.0}, "structure": {"cell": {"a": 5.587, "b": 7.974, "c": 5.797, "beta": 90.15}, "sites": [["Sc", "2c", 0, 0.25, 0], ["Sc", "2c", 0.4973, 0.2507, 0.5003], ["Np", "1a", 0.0067, 0, 0.553], ["Np", "1a", 0.4902, 0, 0.0529], ["Np", "1b", 0.5278, 0.5, 0.9471], ["Np", "1b", 0.9912, 0.5, 0.45], ["O", "1a", 0.602, 0, 0.4636], ["O", "1a", 0.8916, 0, 0.9614], ["O", "1b", 0.3927, 0.5, 0.5348], ["O", "2c", 0.1867, 0.2003, 0.3062], ["O", "2c", 0.3059, 0.1975, 0.8072], ["O", "2c", 0.6884, 0.2994, 0.1922], ["O", "2c", 0.8071, 0.301, 0.6919]], "relaxed_in": "r²SCAN", "starting_structure": "a calculated one from the Open Quantum Materials Database"}, "ground_state": {"method": "r²SCAN", "program": "dft", "energy_above_hull_meV_per_atom": 48, "magnetic_order": "antiferromagnetic"}, "notes_on_the_results": {"notes": ["Every transition is moved up by 0.41 eV, which makes the least direct gap 1.21 eV, as in HSE06. That is also its band gap.", "The transition across r²SCAN's least direct gap is weak: its Kane energy 2|p|²/m is 0.53 eV, as a mean over polarisations. No transition at that point up to 3.0 eV higher has a mean Kane energy of 1 eV.", "Some polarisation reaches 1 per μm at 1.21 eV, and at 1.55 eV all of them do, a spread of 0.34 eV. The first polarisation lies at 33° from a and the last along b, 88° apart.", "Up to 8 eV, the mean ε₂, smoothed by 0.1 eV, has a peak of 4.5 at 2.4 eV.", "Light of 589 nm lies above the direct gap, so the index there is the real part of a complex one, which we haven't tested and which can change fast with the wavelength. The mean index doesn't rise from 656 nm to 486, where it is 2.68 and 2.32, so it has no Abbe number.", "Sunlight (AM1.5G) offers 39.7 mA/cm² above the band gap of 1.21 eV, of which a film 500 nm thick on a mirror, with no reflection at its front, absorbs 39.3. With only the radiative loss of a perfect absorber with that gap, a film's efficiency would be 33.0%."]}, "run_times": {"this_property": ["HSE06 single point with band energies, 2 runs (38 atoms, 18 k-points, bands at 6 k-points, spin-polarised): 28 to 37 min each on 32 vCPUs (Intel Xeon).", "PBEsol+U single point, 2 runs (38 atoms, 8 k-points, spin-polarised): 1.9 to 11 min each on 4 vCPUs (Intel Xeon).", "PBEsol+U search for the lowest filling of the orbitals (38 atoms, 8 k-points, spin-polarised, light settings): 5.0 min on 16 vCPUs (Intel Xeon).", "r²SCAN single point with independent-particle optics, 2 runs (38 atoms, 96 k-points, spin-polarised): 22 min (1 k-point for the optics, 185 empty bands) and 4.2 h (248 empty bands, k·p interpolation between the k-points) on 16 vCPUs (Intel Xeon).", "Together these used 110 vCPU-hours."]}}